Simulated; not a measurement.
{"series": "dissociative adsorption, as the cover of the other sites changes (reaction: Si₂Cl₆(g) → Si₂Cl₅* + Cl*; crystal: Si; face: (001)-2×1; at the two atoms of one dimer (bare Si and bare Si))", "what_changes": "the cover of the other sites", "about": "These values are gathered from the members' own records, and the series may have further members that aren't given here. A pair of members is compared in the methods that have both. The methods disagree on it if two put it in opposite orders, each by more than any stated margin, and it's otherwise too close to tell if one is within that margin. Signs are counted likewise. A percentage is null where the mean size is within the margin. Agreement between methods doesn't show that they're right.", "quantities": [{"quantity": "the barrier from the lowest earlier minimum on the surface to the saddle, in eV", "methods_and_checks": ["Plane-wave PAW DFT on slabs in VASP 6.6.1, with no zero-point terms. A learned potential proposed the structures, r²SCAN+rVV10 converged them, and any other method is a single point on those. This sort of step missed our check against measurements. Against 3 measured activation energies of hydrides' and HCl's sticking on Si(001) and Ge(001), with zero-point terms added and the lowest of our mechanisms for each, r²SCAN+rVV10 was off by 0.33 eV on average (98% of their mean size), and too low in each. On the same structures the error was 0.26 eV (77%) in HSE06-D3(BJ), 0.21 eV (62%) in rev-vdW-DF2, 0.19 eV (57%) in RPBE. An apparent activation energy of sticking is only a rough measure of the saddle's energy from the gas. These checks, and any counts of repeated searches, are from calculations in our DFT code, another code. On our DFT code's structures for 81 cases, VASP's barriers and energies differed from that code's by a mean 0.016 eV in r²SCAN+rVV10 (1.4% of their mean size), by 0.009 eV or less in HSE06-D3(BJ) and RPBE (under 1%), and by 0.031 eV in rev-vdW-DF2 (3%). In the 38 quickest of 64 cases that were repeated whole, r²SCAN+rVV10's values differed by a median 0.013 eV (1%). But three of those searches ended with another path or site, and had values up to fourfold, or 1.5 eV, apart. RPBE has no dispersion term, so can put a state that dispersion binds, as it does a large adsorbed molecule, far too high. The methods' agreement is therefore also counted without it. A value “on a cluster” is a hybrid's on the slab, corrected to the named method on a cluster that is cut from it, and so isn't independent of that hybrid's."], "members": [{"member": "Cl", "r²SCAN+rVV10": 0.53, "HSE06-D3(BJ)": 0.49, "rev-vdW-DF2": 0.5, "RPBE": 0.66, "ωB97M-V on a cluster": 0.68}, {"member": "H", "r²SCAN+rVV10": 0.21, "HSE06-D3(BJ)": 0.19, "rev-vdW-DF2": 0.12, "RPBE": 0.62, "ωB97M-V on a cluster": 0.26}], "agreement": {"margin": 0.03, "all methods but RPBE and ωB97M-V on a cluster": {"on_each_member's_sign": {"agree": 2, "disagree": 0}, "on_each_pair's_order": {"agree": 1, "disagree": 0}}, "all methods": {"on_each_member's_sign": {"agree": 2, "disagree": 0}, "on_each_pair's_order": {"agree": 1, "disagree": 0}}, "HSE06-D3(BJ) against r²SCAN+rVV10": {"on_each_member's_sign": {"agree": 2, "disagree": 0}, "on_each_pair's_order": {"agree": 1, "disagree": 0}, "mean_difference": -0.03, "mean_absolute_difference_as_percent_of_the_mean_size": 8.1, "mean_absolute_difference_in_changes_between_members_as_percent_of_their_mean_size": 6.3}, "rev-vdW-DF2 against r²SCAN+rVV10": {"on_each_member's_sign": {"agree": 2, "disagree": 0}, "on_each_pair's_order": {"agree": 1, "disagree": 0}, "mean_difference": -0.06, "mean_absolute_difference_as_percent_of_the_mean_size": 16.2, "mean_absolute_difference_in_changes_between_members_as_percent_of_their_mean_size": 18.7}, "RPBE against r²SCAN+rVV10": {"on_each_member's_sign": {"agree": 2, "disagree": 0}, "on_each_pair's_order": {"agree": 1, "disagree": 0}, "mean_difference": 0.27, "mean_absolute_difference_as_percent_of_the_mean_size": 73.0, "mean_absolute_difference_in_changes_between_members_as_percent_of_their_mean_size": 87.5}, "ωB97M-V on a cluster against r²SCAN+rVV10": {"on_each_member's_sign": {"agree": 2, "disagree": 0}, "on_each_pair's_order": {"agree": 1, "disagree": 0}, "mean_difference": 0.1, "mean_absolute_difference_as_percent_of_the_mean_size": 27.0, "mean_absolute_difference_in_changes_between_members_as_percent_of_their_mean_size": 31.2}}}, {"quantity": "the largest rise on the whole way from the reactants to the products, any desorption included, in eV", "methods_and_checks": ["Plane-wave PAW DFT on slabs in VASP 6.6.1, with no zero-point terms. A learned potential proposed the structures, r²SCAN+rVV10 converged them, and any other method is a single point on those. This sort of step missed our check against measurements. Against 3 measured activation energies of hydrides' and HCl's sticking on Si(001) and Ge(001), with zero-point terms added and the lowest of our mechanisms for each, r²SCAN+rVV10 was off by 0.33 eV on average (98% of their mean size), and too low in each. On the same structures the error was 0.26 eV (77%) in HSE06-D3(BJ), 0.21 eV (62%) in rev-vdW-DF2, 0.19 eV (57%) in RPBE. An apparent activation energy of sticking is only a rough measure of the saddle's energy from the gas. These checks, and any counts of repeated searches, are from calculations in our DFT code, another code. On our DFT code's structures for 81 cases, VASP's barriers and energies differed from that code's by a mean 0.016 eV in r²SCAN+rVV10 (1.4% of their mean size), by 0.009 eV or less in HSE06-D3(BJ) and RPBE (under 1%), and by 0.031 eV in rev-vdW-DF2 (3%). In the 38 quickest of 64 cases that were repeated whole, r²SCAN+rVV10's values differed by a median 0.013 eV (1%). But three of those searches ended with another path or site, and had values up to fourfold, or 1.5 eV, apart. RPBE has no dispersion term, so can put a state that dispersion binds, as it does a large adsorbed molecule, far too high. The methods' agreement is therefore also counted without it. A value “on a cluster” is a hybrid's on the slab, corrected to the named method on a cluster that is cut from it, and so isn't independent of that hybrid's."], "members": [{"member": "Cl", "r²SCAN+rVV10": 0.53, "HSE06-D3(BJ)": 0.49, "rev-vdW-DF2": 0.5, "RPBE": 1.12, "ωB97M-V on a cluster": 0.68}, {"member": "H", "r²SCAN+rVV10": 0.21, "HSE06-D3(BJ)": 0.19, "rev-vdW-DF2": 0.12, "RPBE": 1.13, "ωB97M-V on a cluster": 0.26}], "agreement": {"margin": 0.03, "all methods but RPBE and ωB97M-V on a cluster": {"on_each_member's_sign": {"agree": 2, "disagree": 0}, "on_each_pair's_order": {"agree": 1, "disagree": 0}}, "all methods": {"on_each_member's_sign": {"agree": 2, "disagree": 0}, "on_each_pair's_order": {"agree": 0, "disagree": 0, "too_close_to_tell": 1}}, "HSE06-D3(BJ) against r²SCAN+rVV10": {"on_each_member's_sign": {"agree": 2, "disagree": 0}, "on_each_pair's_order": {"agree": 1, "disagree": 0}, "mean_difference": -0.03, "mean_absolute_difference_as_percent_of_the_mean_size": 8.1, "mean_absolute_difference_in_changes_between_members_as_percent_of_their_mean_size": 6.3}, "rev-vdW-DF2 against r²SCAN+rVV10": {"on_each_member's_sign": {"agree": 2, "disagree": 0}, "on_each_pair's_order": {"agree": 1, "disagree": 0}, "mean_difference": -0.06, "mean_absolute_difference_as_percent_of_the_mean_size": 16.2, "mean_absolute_difference_in_changes_between_members_as_percent_of_their_mean_size": 18.7}, "RPBE against r²SCAN+rVV10": {"on_each_member's_sign": {"agree": 2, "disagree": 0}, "on_each_pair's_order": {"agree": 0, "disagree": 0, "too_close_to_tell": 1}, "mean_difference": 0.755, "mean_absolute_difference_as_percent_of_the_mean_size": 204.1, "mean_absolute_difference_in_changes_between_members_as_percent_of_their_mean_size": 103.1}, "ωB97M-V on a cluster against r²SCAN+rVV10": {"on_each_member's_sign": {"agree": 2, "disagree": 0}, "on_each_pair's_order": {"agree": 1, "disagree": 0}, "mean_difference": 0.1, "mean_absolute_difference_as_percent_of_the_mean_size": 27.0, "mean_absolute_difference_in_changes_between_members_as_percent_of_their_mean_size": 31.2}}}, {"quantity": "the saddle's energy from the gas, in eV", "methods_and_checks": ["Plane-wave PAW DFT on slabs in VASP 6.6.1, with no zero-point terms. A learned potential proposed the structures, r²SCAN+rVV10 converged them, and any other method is a single point on those. This sort of step missed our check against measurements. Against 3 measured activation energies of hydrides' and HCl's sticking on Si(001) and Ge(001), with zero-point terms added and the lowest of our mechanisms for each, r²SCAN+rVV10 was off by 0.33 eV on average (98% of their mean size), and too low in each. On the same structures the error was 0.26 eV (77%) in HSE06-D3(BJ), 0.21 eV (62%) in rev-vdW-DF2, 0.19 eV (57%) in RPBE. An apparent activation energy of sticking is only a rough measure of the saddle's energy from the gas. These checks, and any counts of repeated searches, are from calculations in our DFT code, another code. On our DFT code's structures for 81 cases, VASP's barriers and energies differed from that code's by a mean 0.016 eV in r²SCAN+rVV10 (1.4% of their mean size), by 0.009 eV or less in HSE06-D3(BJ) and RPBE (under 1%), and by 0.031 eV in rev-vdW-DF2 (3%). In the 38 quickest of 64 cases that were repeated whole, r²SCAN+rVV10's values differed by a median 0.013 eV (1%). But three of those searches ended with another path or site, and had values up to fourfold, or 1.5 eV, apart. RPBE has no dispersion term, so can put a state that dispersion binds, as it does a large adsorbed molecule, far too high. The methods' agreement is therefore also counted without it. A value “on a cluster” is a hybrid's on the slab, corrected to the named method on a cluster that is cut from it, and so isn't independent of that hybrid's."], "members": [{"member": "Cl", "r²SCAN+rVV10": -0.12, "HSE06-D3(BJ)": -0.34, "rev-vdW-DF2": -0.21, "RPBE": 1.12, "ωB97M-V on a cluster": -0.13}, {"member": "H", "r²SCAN+rVV10": -0.29, "HSE06-D3(BJ)": -0.55, "rev-vdW-DF2": -0.41, "RPBE": 1.13, "ωB97M-V on a cluster": -0.4}], "agreement": {"margin": 0.03, "all methods but RPBE and ωB97M-V on a cluster": {"on_each_member's_sign": {"agree": 2, "disagree": 0}, "on_each_pair's_order": {"agree": 1, "disagree": 0}}, "all methods": {"on_each_member's_sign": {"agree": 0, "disagree": 2}, "on_each_pair's_order": {"agree": 0, "disagree": 0, "too_close_to_tell": 1}}, "HSE06-D3(BJ) against r²SCAN+rVV10": {"on_each_member's_sign": {"agree": 2, "disagree": 0}, "on_each_pair's_order": {"agree": 1, "disagree": 0}, "mean_difference": -0.24, "mean_absolute_difference_as_percent_of_the_mean_size": 117.1, "mean_absolute_difference_in_changes_between_members_as_percent_of_their_mean_size": 23.5}, "rev-vdW-DF2 against r²SCAN+rVV10": {"on_each_member's_sign": {"agree": 2, "disagree": 0}, "on_each_pair's_order": {"agree": 1, "disagree": 0}, "mean_difference": -0.105, "mean_absolute_difference_as_percent_of_the_mean_size": 51.2, "mean_absolute_difference_in_changes_between_members_as_percent_of_their_mean_size": 17.6}, "RPBE against r²SCAN+rVV10": {"on_each_member's_sign": {"agree": 0, "disagree": 2}, "on_each_pair's_order": {"agree": 0, "disagree": 0, "too_close_to_tell": 1}, "mean_difference": 1.33, "mean_absolute_difference_as_percent_of_the_mean_size": 648.8, "mean_absolute_difference_in_changes_between_members_as_percent_of_their_mean_size": 105.9}, "ωB97M-V on a cluster against r²SCAN+rVV10": {"on_each_member's_sign": {"agree": 2, "disagree": 0}, "on_each_pair's_order": {"agree": 1, "disagree": 0}, "mean_difference": -0.06, "mean_absolute_difference_as_percent_of_the_mean_size": 29.3, "mean_absolute_difference_in_changes_between_members_as_percent_of_their_mean_size": 58.8}}}, {"quantity": "the adsorption energy, in eV", "methods_and_checks": ["Plane-wave PAW DFT on slabs in VASP 6.6.1, with no zero-point terms. A learned potential proposed the structures, r²SCAN+rVV10 converged them, and any other method is a single point on those. This sort of step missed our check against measurements. Against 3 measured activation energies of hydrides' and HCl's sticking on Si(001) and Ge(001), with zero-point terms added and the lowest of our mechanisms for each, r²SCAN+rVV10 was off by 0.33 eV on average (98% of their mean size), and too low in each. On the same structures the error was 0.26 eV (77%) in HSE06-D3(BJ), 0.21 eV (62%) in rev-vdW-DF2, 0.19 eV (57%) in RPBE. An apparent activation energy of sticking is only a rough measure of the saddle's energy from the gas. These checks, and any counts of repeated searches, are from calculations in our DFT code, another code. On our DFT code's structures for 81 cases, VASP's barriers and energies differed from that code's by a mean 0.016 eV in r²SCAN+rVV10 (1.4% of their mean size), by 0.009 eV or less in HSE06-D3(BJ) and RPBE (under 1%), and by 0.031 eV in rev-vdW-DF2 (3%). In the 38 quickest of 64 cases that were repeated whole, r²SCAN+rVV10's values differed by a median 0.013 eV (1%). But three of those searches ended with another path or site, and had values up to fourfold, or 1.5 eV, apart. RPBE has no dispersion term, so can put a state that dispersion binds, as it does a large adsorbed molecule, far too high. The methods' agreement is therefore also counted without it. A value “on a cluster” is a hybrid's on the slab, corrected to the named method on a cluster that is cut from it, and so isn't independent of that hybrid's."], "members": [{"member": "Cl", "r²SCAN+rVV10": -0.65, "HSE06-D3(BJ)": -0.83, "rev-vdW-DF2": -0.7, "RPBE": 0.46, "ωB97M-V on a cluster": -0.81}, {"member": "H", "r²SCAN+rVV10": -0.49, "HSE06-D3(BJ)": -0.74, "rev-vdW-DF2": -0.53, "RPBE": 0.51, "ωB97M-V on a cluster": -0.66}], "agreement": {"margin": 0.03, "all methods but RPBE and ωB97M-V on a cluster": {"on_each_member's_sign": {"agree": 2, "disagree": 0}, "on_each_pair's_order": {"agree": 1, "disagree": 0}}, "all methods": {"on_each_member's_sign": {"agree": 0, "disagree": 2}, "on_each_pair's_order": {"agree": 1, "disagree": 0}}, "HSE06-D3(BJ) against r²SCAN+rVV10": {"on_each_member's_sign": {"agree": 2, "disagree": 0}, "on_each_pair's_order": {"agree": 1, "disagree": 0}, "mean_difference": -0.215, "mean_absolute_difference_as_percent_of_the_mean_size": 37.7, "mean_absolute_difference_in_changes_between_members_as_percent_of_their_mean_size": 43.8}, "rev-vdW-DF2 against r²SCAN+rVV10": {"on_each_member's_sign": {"agree": 2, "disagree": 0}, "on_each_pair's_order": {"agree": 1, "disagree": 0}, "mean_difference": -0.045, "mean_absolute_difference_as_percent_of_the_mean_size": 7.9, "mean_absolute_difference_in_changes_between_members_as_percent_of_their_mean_size": 6.2}, "RPBE against r²SCAN+rVV10": {"on_each_member's_sign": {"agree": 0, "disagree": 2}, "on_each_pair's_order": {"agree": 1, "disagree": 0}, "mean_difference": 1.06, "mean_absolute_difference_as_percent_of_the_mean_size": 185.1, "mean_absolute_difference_in_changes_between_members_as_percent_of_their_mean_size": 68.8}, "ωB97M-V on a cluster against r²SCAN+rVV10": {"on_each_member's_sign": {"agree": 2, "disagree": 0}, "on_each_pair's_order": {"agree": 1, "disagree": 0}, "mean_difference": -0.165, "mean_absolute_difference_as_percent_of_the_mean_size": 28.9, "mean_absolute_difference_in_changes_between_members_as_percent_of_their_mean_size": 6.3}}}, {"quantity": "the reaction energy, in eV", "methods_and_checks": ["Plane-wave PAW DFT on slabs in VASP 6.6.1, with no zero-point terms. A learned potential proposed the structures, r²SCAN+rVV10 converged them, and any other method is a single point on those. This sort of step missed our check against measurements. Against 3 measured activation energies of hydrides' and HCl's sticking on Si(001) and Ge(001), with zero-point terms added and the lowest of our mechanisms for each, r²SCAN+rVV10 was off by 0.33 eV on average (98% of their mean size), and too low in each. On the same structures the error was 0.26 eV (77%) in HSE06-D3(BJ), 0.21 eV (62%) in rev-vdW-DF2, 0.19 eV (57%) in RPBE. An apparent activation energy of sticking is only a rough measure of the saddle's energy from the gas. These checks, and any counts of repeated searches, are from calculations in our DFT code, another code. On our DFT code's structures for 81 cases, VASP's barriers and energies differed from that code's by a mean 0.016 eV in r²SCAN+rVV10 (1.4% of their mean size), by 0.009 eV or less in HSE06-D3(BJ) and RPBE (under 1%), and by 0.031 eV in rev-vdW-DF2 (3%). In the 38 quickest of 64 cases that were repeated whole, r²SCAN+rVV10's values differed by a median 0.013 eV (1%). But three of those searches ended with another path or site, and had values up to fourfold, or 1.5 eV, apart. RPBE has no dispersion term, so can put a state that dispersion binds, as it does a large adsorbed molecule, far too high. The methods' agreement is therefore also counted without it. A value “on a cluster” is a hybrid's on the slab, corrected to the named method on a cluster that is cut from it, and so isn't independent of that hybrid's."], "members": [{"member": "Cl", "r²SCAN+rVV10": -2.2, "HSE06-D3(BJ)": -2.45, "rev-vdW-DF2": -2.06, "RPBE": -0.16, "ωB97M-V on a cluster": -2.33}, {"member": "H", "r²SCAN+rVV10": -2.75, "HSE06-D3(BJ)": -3.04, "rev-vdW-DF2": -2.64, "RPBE": -1.37, "ωB97M-V on a cluster": -2.92}], "agreement": {"margin": 0.03, "all methods but RPBE and ωB97M-V on a cluster": {"on_each_member's_sign": {"agree": 2, "disagree": 0}, "on_each_pair's_order": {"agree": 1, "disagree": 0}}, "all methods": {"on_each_member's_sign": {"agree": 2, "disagree": 0}, "on_each_pair's_order": {"agree": 1, "disagree": 0}}, "HSE06-D3(BJ) against r²SCAN+rVV10": {"on_each_member's_sign": {"agree": 2, "disagree": 0}, "on_each_pair's_order": {"agree": 1, "disagree": 0}, "mean_difference": -0.27, "mean_absolute_difference_as_percent_of_the_mean_size": 10.9, "mean_absolute_difference_in_changes_between_members_as_percent_of_their_mean_size": 7.3}, "rev-vdW-DF2 against r²SCAN+rVV10": {"on_each_member's_sign": {"agree": 2, "disagree": 0}, "on_each_pair's_order": {"agree": 1, "disagree": 0}, "mean_difference": 0.125, "mean_absolute_difference_as_percent_of_the_mean_size": 5.1, "mean_absolute_difference_in_changes_between_members_as_percent_of_their_mean_size": 5.5}, "RPBE against r²SCAN+rVV10": {"on_each_member's_sign": {"agree": 2, "disagree": 0}, "on_each_pair's_order": {"agree": 1, "disagree": 0}, "mean_difference": 1.71, "mean_absolute_difference_as_percent_of_the_mean_size": 69.1, "mean_absolute_difference_in_changes_between_members_as_percent_of_their_mean_size": 120.0}, "ωB97M-V on a cluster against r²SCAN+rVV10": {"on_each_member's_sign": {"agree": 2, "disagree": 0}, "on_each_pair's_order": {"agree": 1, "disagree": 0}, "mean_difference": -0.15, "mean_absolute_difference_as_percent_of_the_mean_size": 6.1, "mean_absolute_difference_in_changes_between_members_as_percent_of_their_mean_size": 7.3}}}]}